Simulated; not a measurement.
{"formula": "Mn2VGa", "space_group": "Fm-3m", "property": "relaxed structure and ground state", "method": {"name": "PBEsol", "program": "VASP 6.6.1", "in_general": "The crystal is relaxed with density functional theory in VASP, a plane-wave PAW code, using PBEsol, a GGA functional, with spin. DFT starts from a learned potential's guess (PET-MAD or PET-OMat) where that lies near the starting structure, and from the starting structure too where the guess goes far. A few collinear magnetic orders are tried wherever a moment survives, and the relaxation keeps the starting symmetry unless such an order lowers it. All this is at 0 K, for perfectly ordered crystals, without zero-point energy, spin–orbit coupling, a Hubbard U or long-range dispersion forces. VASP gives the energies, forces and stresses, and our own optimiser moves the atoms and the cell, with the stress corrected for the finite cutoff."}, "structure": {"cell": {"a": 5.736}, "sites": [["Mn", "8c", 0.25, 0.25, 0.25], ["V", "4a", 0, 0, 0], ["Ga", "4b", 0.5, 0.5, 0.5]], "relaxed_in": "PBEsol", "starting_structure": "a calculated one from the Materials Project", "before_relaxation": {"space_group": "Fm-3m", "cell": {"a": 6.058}, "sites": [["Mn", "8c", 0.25, 0.25, 0.25], ["V", "4a", 0, 0, 0], ["Ga", "4b", 0.5, 0.5, 0.5]]}}, "values": {"volume_Å3_per_atom": 11.79, "density_g_per_cm3": 8.11, "formation_energy_eV_per_atom": -0.22, "band_gap_eV": 0.0, "magnetic_order": "ferrimagnetic", "net_spin_moment_μB_per_formula_unit": 1.94, "largest_atomic_spin_moment_μB": 1.28}, "notes_on_the_results": {"notes": ["Relaxed Mn₂VGa: space group Fm-3m, 4 atoms in the primitive cell, 11.79 Å³ per atom, 8.11 g/cm³", "Neighbours: Mn has 4 V at 2.48 Å, 4 Ga at 2.48 Å and 6 Mn at 2.87 Å. V has 8 Mn at 2.48 Å and 6 Ga at 2.87 Å. Ga has 8 Mn at 2.48 Å and 6 V at 2.87 Å.", "Formation energy: −0.220 eV per atom, from α-Mn (space group I-43m, taken as ferrimagnetic, unlike the real metal), bcc V (space group Im-3m) and α-Ga (space group Cmce).", "Magnetism: ferrimagnetic, with a net moment of 1.94 μB per formula unit (μ₀M = 0.479 T). Spins are opposed in all of the Mn–V pairs at 2.48 Å and in none of the Mn–Mn pairs at 2.87 Å. The moments within atomic spheres, whose radii are about 0.4 of each atom's shortest bond and so grow with it, are Mn 1.28, V −0.62 μB.", "This is the lowest state found from 14 collinear starts. On the structure relaxed from parallel spins, rougher runs with fewer k-points give the states these energies in meV per Mn or V atom, by the share of pairs that are opposed: this order (all of Mn–V at 2.48 Å and none of Mn–Mn at 2.87 Å), 0; 3/4 of Mn–V at 2.48 Å and half of Mn–Mn at 2.87 Å (1.0 μB on Mn and 0.2 μB on V), +37; 2/3 of Mn–Mn at 2.87 Å (0.9 μB on Mn and no moment on V), +42. Some spins of a parallel start turned over by themselves, so there is no relaxed parallel state to compare with. The list leaves out further states, from +56 up.", "Band gap (PBEsol): none, so it is a metal. The density of states at the Fermi level, averaged over about 0.1 eV, is 0.80 per eV per atom. Its spin polarisation is 90%, in favour of the minority spin."]}, "run_times": {"this_calculation": ["VASP, PBEsol single point, 16 runs: from 12 s (4 atoms, 8×8×8 k-mesh, light settings) to 2.1 min (8 atoms, 256 k-points, spin-polarised, light settings) on 16 vCPUs, summing to 12 min.", "The learned potential PET-OMat, finite-difference Hessian to precondition DFT's relaxation, 4 runs: from 9 s (4 atoms) to 15 s (8 atoms) on 4 vCPUs (Intel Xeon), summing to 50 s.", "VASP, PBEsol relaxation, 4 runs (spin-polarised, 3 steps): from 59 s (4 atoms, 432 k-points) to 3.5 min (8 atoms, 490 k-points) on 16 vCPUs (Intel Xeon), summing to 9.0 min.", "VASP, PBEsol single point with band energies (4 atoms, 13×13×13 k-mesh, bands at 96 k-points, spin-polarised): 56 s on 16 vCPUs (AMD EPYC).", "Together these used 6.0 vCPU-hours."]}}